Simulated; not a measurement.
{"kind": "a ferroelectric domain wall's energy and its barrier to moving", "material": "AlP", "phase": "wurtzite (P6₃mc), whose non-polar parent has flat hexagonal layers. That phase is assumed, and needn't be the stable one, nor switch in practice", "condition": "a bulk crystal strained across its polar axis, by −3% in both directions, with c relaxed, as in a film", "wall": "180° wall on (10-10), the zigzag inversion boundary IDB*", "method": "Plane-wave PAW DFT at 0 K, with no applied field and no zero-point energy, in our DFT code, whose builds are named with the runs below. The main method is r²SCAN+rVV10, on whose forces the structures were relaxed. The periodic cell has 36 sites and two walls, and is 29 Å long. Its first two vectors are the single domain's, and its third was free, under that domain's own stress, so that the energies are enthalpies. The two domains were joined at a plane and relaxed, from 3 starts. The learned potential PET-MAD then relaxed 15 shaken or shifted copies of one wall, and found no other low form that passed our tests. The step is a climbing elastic band of 7 images, on which one wall moves by 3.24 Å to its next like place, everywhere at once. PET-MAD relaxed 4 starting paths, and DFT 1 of them, with steps that the potential proposed. All that was done again in r²SCAN and PBEsol, each from its own relaxed crystal. The values in LDA and HSE06 are single points on the main method's structures, stretched to each one's own lattice, which tend to agree better than separate relaxations would. VASP 6.6.1 repeated the main method's points, with its own PAW potentials at 600 eV, and a roughly converged run put another spin state of one structure 2.5 eV higher. Our DFT code's energies are on a 3×5×1 k-mesh through Γ, where the relaxations had it shifted, at a cutoff of 300 eV. Its search for lower electronic states was on for each of those points, which were closed shells, without spin. A real wall moves far more easily, by small nuclei and with the help of heat.", "numerical_checks": "In a few early wurtzites and PbTiO₃, VASP's wall energies and barriers on the same structures lay within 3% of these. In 19 walls a search three times as wide changed no energy by over 0.1%, and lowered no barrier by over 3.4 mJ/m² (7%). In short cells of 17 wurtzites and PbTiO₃ the RPA's wall energies lay 3 to 14% over r²SCAN's, and its barriers within 9%. In AgI, CuI and CuBr its energies were 25 to 290% higher, and its barriers up to 41%. In nine fluorites its energies lay within 3%, but for the Pbca wall's, which were about 10 mJ/m² (35 to 71%) lower, and its barriers were up to 54% higher. In longer cells GaN's values moved by under 1%, and the energy and barrier of PbTiO₃'s 90° wall by 1.5 and 11%.", "series": ["The 180° wall on (10-10), the zigzag inversion boundary IDB*, in bulk AlP that is strained across its polar axis, changing the biaxial strain"], "lab_check": "No measured barrier or binding energy was found, nor any directly measured wall energy, so those are unchecked. The main method met five of six marks on walls' structure and gap, which were set beforehand. At GaN's (10-10) wall one domain's Ga layers lie 7.5 pm along c from the other's N layers, against a measured 8 ± 1 (7% less), and the wall expands by 4.7 pm, against 0 ± 4, which is the miss (1.7% of the planes' spacing; Labat et al., doi:10.1021/acsnano.5b03857). That plane is lower than (11-20), as is seen. The gap there is unchanged within 0.4%, where luminescence suggests a fall of 0.55% (arXiv:1607.04036). That met its mark only barely, so small changes of a gap shouldn't be trusted. In GaN with 31% Sc, the steps between facing columns are 2% larger for the metals, and 15% smaller for N, than those imaged in a film that its authors modelled at that share (arXiv:2312.08645).", "wall_energy_mJ_per_m2": {"r²SCAN+rVV10": 256.9, "r²SCAN": 243.3, "PBEsol": 237.2, "LDA": 250.9, "HSE06": 242.2, "r²SCAN+rVV10 in VASP": 253.5}, "barrier_to_one_step_mJ_per_m2": {"r²SCAN+rVV10": 540.3, "r²SCAN": 539.7, "PBEsol": 501.6, "LDA": 516.4, "HSE06": 539.1, "r²SCAN+rVV10 in VASP": 542.0}, "agreement": "The methods agree on the sign of the wall's energy, and span 8% of the largest value. The methods agree on the sign of the barrier, and span 7% of the largest value.", "frame": "The wall lies in the xy plane, with the domain A above it and B below, and a step moves it upwards, so that B grows. From the non-polar parent, A's cations are shifted against its anions towards +x, and B's towards −x, and at a 90° wall both towards +z as well. A row is a line of atoms along x.", "in_r²SCAN+rVV10": {"single_domain": {"lattice_Å": {"a": 3.743, "c": 6.441}, "tensile_stress_GPa": {"a": -6.7, "c": 0.0}, "change_of_polarisation_as_the_wall_passes_by_Berry_phases_µC_per_cm2": 198.1}, "expansion_across_the_wall_pm": 5, "offset_of_A's_cation_lattice_from_B's_along_x_and_y_pm": [111, 0], "rows_across_the_wall": {"columns": "element, height above the wall (Å), shift along x (Å) from the middle of its three anions in the basal plane and the two along c", "rows": ["Al -5.4 -0.854", "Al -4.3 -0.860", "Al -2.2 -0.858", "Al -1.1 -0.754", "Al 1.1 0.754", "Al 2.2 0.858", "Al 4.3 0.860", "Al 5.4 0.853", "Al 7.6 0.855"]}, "bonds_and_charges": {"about": "An ion's neighbours are the counter-ions within 1.27 times the mean of its three shortest bonds.", "in_a_domain": {"Al": {"ions_by_number_of_neighbours": {"4": 2}, "shortest_mean_longest_bond_Å": [2.324, 2.335, 2.366], "least_and_most_Bader_charge": [2.24, 2.24]}, "P": {"least_and_most_Bader_charge": [-2.24, -2.24]}}, "within_2.9_Å_of_the_wall": {"Al": {"ions_by_number_of_neighbours": {"4": 4}, "shortest_mean_longest_bond_Å": [2.303, 2.324, 2.364], "least_and_most_Bader_charge": [2.24, 2.25]}, "P": {"least_and_most_Bader_charge": [-2.25, -2.24]}}, "the_same_at_the_top_of_the_step": {"Al": {"ions_by_number_of_neighbours": {"3": 1, "4": 2}, "shortest_mean_longest_bond_Å": [2.267, 2.306, 2.383], "least_and_most_Bader_charge": [2.18, 2.26]}, "P": {"least_and_most_Bader_charge": [-2.3, -2.14]}}}, "step": {"wall's_area_in_the_cell_Å2": 24.1, "images'_energies_meV": [0, 93, 550, 812, 382, 812, 546, 92, 0], "share_of_the_step's_dipole_by_formal_charges": [0.0, 0.03, 0.14, 0.26, 0.5, 0.74, 0.86, 0.97, 1.0], "furthest_move": "Al, by 1.10 Å", "order": "The cell's 2 moving rows go one after another.", "field_that_would_tilt_every_image_below_the_start_to_first_order_MV_per_cm": 40.0}}, "in_r²SCAN": {"lattice_Å": {"a": 3.75, "c": 6.448}, "tensile_stress_GPa": {"a": -6.7, "c": 0.0}, "change_of_polarisation_as_the_wall_passes_by_Berry_phases_µC_per_cm2": 197.1}, "in_PBEsol": {"lattice_Å": {"a": 3.745, "c": 6.444}, "tensile_stress_GPa": {"a": -6.1, "c": 0.0}, "change_of_polarisation_as_the_wall_passes_by_Berry_phases_µC_per_cm2": 197.8}, "band_edges": {"about": "On the k-mesh, with the potentials lined up in the middles of the domains.", "r²SCAN+rVV10": {"gap_of_a_single_domain_eV": 2.161, "gap_of_the_cell_with_walls_eV": 2.17, "shifts_of_its_valence_and_conduction_edges_eV": [-0.02, -0.01]}, "HSE06": {"gap_of_a_single_domain_eV": 2.567, "gap_of_the_cell_with_walls_eV": 2.628, "shifts_of_its_valence_and_conduction_edges_eV": [-0.02, 0.05]}}, "structure_in_r²SCAN+rVV10": {"about": "The atoms within 5.5 Å of the plane where the domains were joined, in Å.", "cell": [[6.441, 0.0, 0.0], [0.0, 3.743, 0.0], [0.0, 1.873, 29.288]], "atoms": ["Al -0.489 1.872 -5.415", "P 3.586 1.872 -5.433", "Al 2.730 0.000 -4.353", "P 0.365 0.000 -4.331", "Al -0.488 0.000 -2.166", "P 3.607 0.000 -2.198", "Al 2.719 1.872 -1.175", "P 0.355 1.872 -1.121", "Al 0.637 1.872 1.188", "P 3.000 1.872 1.134", "Al 3.843 3.744 2.179", "P -0.252 3.744 2.210", "Al 0.625 3.744 4.365", "P 2.990 3.744 4.345", "Al 3.843 1.872 5.429", "P -0.231 1.872 5.444"]}, "run_times": ["r²SCAN+rVV10 relaxation of the unit cell in our DFT code, with starts or steps proposed by the learned potential PET-MAD, and its Berry phases, 2 runs (4 atoms): 18 to 37 s each on 8 vCPUs (AMD EPYC, Intel Xeon).", "r²SCAN+rVV10 relaxations and elastic bands of a clean wall in our DFT code, with starts or steps proposed by the learned potential PET-MAD (36 atoms): 412 s on 16 vCPUs (Intel Xeon).", "r²SCAN+rVV10 single points in our DFT code, with a search for lower electronic states (36 atoms): 45 s on 16 vCPUs (Intel Xeon).", "LDA relaxation of the unit cell in our DFT code, with starts or steps proposed by the learned potential PET-MAD, and its Berry phases, 2 runs (4 atoms): 44 to 48 s each on 8 vCPUs (Intel Xeon).", "LDA single points in our DFT code, with a search for lower electronic states (36 atoms): 15 s on 16 vCPUs (Intel Xeon).", "HSE06 relaxation of the unit cell in our DFT code, with starts or steps proposed by the learned potential PET-MAD, 2 runs (4 atoms): 43 to 69 s each on 8 vCPUs (Intel Xeon).", "HSE06 single points in our DFT code, with a search for lower electronic states (36 atoms): 14 s on one H100.", "r²SCAN relaxation of the unit cell in our DFT code, with starts or steps proposed by the learned potential PET-MAD, and its Berry phases, 2 runs (4 atoms): 14 to 16 s each on 8 vCPUs (AMD EPYC).", "r²SCAN relaxations and elastic bands of a clean wall in our DFT code, with starts or steps proposed by the learned potential PET-MAD (36 atoms): 234 s on 16 vCPUs (AMD EPYC).", "r²SCAN single points in our DFT code, with a search for lower electronic states (36 atoms): 14 s on 16 vCPUs (Intel Xeon).", "PBEsol relaxation of the unit cell in our DFT code, with starts or steps proposed by the learned potential PET-MAD, and its Berry phases, 2 runs (4 atoms): 18 to 37 s each on 8 vCPUs (AMD EPYC, Intel Xeon).", "PBEsol relaxations and elastic bands of a clean wall in our DFT code, with starts or steps proposed by the learned potential PET-MAD (36 atoms): 162 s on 16 vCPUs (AMD EPYC).", "PBEsol single points in our DFT code, with a search for lower electronic states (36 atoms): 19 s on 16 vCPUs (Intel Xeon)."]}